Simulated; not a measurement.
{"formula": "Rb4Mg3SnCl12", "space_group": "Im-3m", "property": "electric field gradients and quadrupole couplings", "method": {"name": "r²SCAN+rVV10", "program": "dft", "known_error": "In our tests on 74 crystals, 83 quadrupole couplings of various elements lay typically 10% from the measured ones, and within 25% four times in five, though small ones can be far off."}, "notes": ["The gradients are for atoms at rest. Vzz is the tensor's principal value of largest size. A coupling is the size of eQVzz/h, for the isotope's tabulated quadrupole moment Q (Stone, IAEA, INDC(NDS)-0833, 2021). A site's number counts its element's sites in the structure's order.", "Spin–orbit coupling is left out, which can move the gradients at and beside Sn. In our tests it moved some heavy elements' by next to nothing, and Bi's in Bi₂Se₃ by over half.", "The remaining notes are on the crystal's structure and ground state.", "The gap of a halide in r²SCAN+rVV10 is typically 25 to 35% too narrow, by our tests.", "With spin–orbit coupling a gap in r²SCAN+rVV10 is usually too narrow, so it needn't be nearer the real one than the gap without."], "values": {"sites": {"Rb": {"Vzz_1e21_V_per_m2": 1.25, "asymmetry": 0.0, "isotope": "87Rb", "quadrupole_coupling_size_MHz": 4.05, "highest_NQR_line_MHz": 2.02}, "Mg": {"Vzz_1e21_V_per_m2": -1.15, "asymmetry": 0.0, "isotope": "25Mg", "quadrupole_coupling_size_MHz": 5.55, "highest_NQR_line_MHz": 1.66}, "Sn": {"Vzz_1e21_V_per_m2": 0.0}, "Cl1": {"Vzz_1e21_V_per_m2": 7.89, "asymmetry": 0.0, "Vzz_axis": "along ⟨100⟩ (towards a neighbouring Mg)", "isotope": "35Cl", "quadrupole_coupling_size_MHz": 15.6, "highest_NQR_line_MHz": 7.8}, "Cl2": {"Vzz_1e21_V_per_m2": 8.31, "asymmetry": 0.0, "Vzz_axis": "along ⟨100⟩ (towards a neighbouring Mg)", "isotope": "35Cl", "quadrupole_coupling_size_MHz": 16.4, "highest_NQR_line_MHz": 8.21}}}, "structure": {"cell": {"a": 10.226}, "sites": [["Rb", "8c", 0.25, 0.25, 0.25], ["Mg", "6b", 0, 0.5, 0.5], ["Sn", "2a", 0, 0, 0], ["Cl", "12d", 0.25, 0, 0.5], ["Cl", "12e", 0.2654, 0, 0]], "relaxed_in": "r²SCAN+rVV10", "starting_structure": "a calculated one from the Alexandria database"}, "ground_state": {"method": "r²SCAN+rVV10", "program": "dft", "energy_above_hull_meV_per_atom": 33, "magnetic_order": "none"}, "notes_on_the_results": {"notes": ["By Löwdin's projections, Cl1's p orbital along the axis of Vzz holds 1.87 electrons, and the two across it 1.96 each on average; Cl2's p orbital along the axis of Vzz holds 1.78 electrons, and the two across it 1.95 each on average. These counts move charge from anions to cations, so they compare only between sites with like neighbours, and to about 0.03 electron. In our tests an imbalance of under 0.2 electron followed the gradient poorly."]}, "run_times": {"this_property": ["r²SCAN+rVV10 single point with electric field gradients (20 atoms, 5×5×5 k-mesh): 22 s on 4 vCPUs (Intel Xeon).", "r²SCAN+rVV10 single point (20 atoms, 5×5×5 k-mesh): 33 s on 4 vCPUs (Intel Xeon).", "Together these used 3.7 vCPU-minutes."]}}